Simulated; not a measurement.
{"formula": "CsMnO4", "space_group": "Pnma", "property": "effective masses", "method": {"name": "r²SCAN without spin–orbit coupling or phonons, as the bare bands' conductivity masses, averaged over each edge's carriers at 300 K", "program": "The DFT code and BoltzTraP2 26.3.1"}, "notes": ["A carrier's mass is the harmonic mean over directions.", "The distance to the next band is the least at one k-point, among the states within 0.1 eV of the edge.", "A density-of-states mass gives the effective density of states at 300 K, and can lie under the conductivity mass where a band isn't parabolic.", "Values are capped at 50 mₑ. A heavier mass is only rough, and the interpolation's noise can make it far too light.", "Coordinates of k are in the reciprocal axes of the conventional cell.", "The remaining notes are on the crystal's structure and ground state.", "The gap in r²SCAN is typically 20 to 30% too narrow, by our tests."], "caution": "Some of these results are doubtful; see the notes after them.", "structure": {"cell": {"a": 10.042, "b": 5.742, "c": 7.973}, "sites": [["Cs", "4c", 0.1954, 0.25, 0.1483], ["Mn", "4c", 0.04, 0.25, 0.7103], ["O", "4c", 0.126, 0.25, 0.5424], ["O", "4c", 0.3846, 0.25, 0.8312], ["O", "8d", 0.0751, 0.0238, 0.8184]], "relaxed_in": "r²SCAN", "starting_structure": "a measured one from the Crystallography Open Database"}, "values": {"electron_mass_mₑ": 8.8, "electron_masses_by_direction_mₑ": {"along a": 6.7, "along b": 9.7, "along c": 12}, "electron_density_of_states_mass_mₑ": 7.9, "effective_density_of_conduction_states_at_300_K_per_cm3": 5.6e+20, "conduction_bottom_at": "Γ", "distance_to_the_next_conduction_band_eV": 0.0, "hole_mass_mₑ": 15, "hole_masses_by_direction_mₑ": {"along b": 8.7, "along c": 14, "along a": "over 50"}, "hole_density_of_states_mass_mₑ": 18, "effective_density_of_valence_states_at_300_K_per_cm3": 2e+21, "valence_top_at": "near k = (0, 0, 0.33)", "distance_to_the_next_valence_band_eV": 0.0}, "ground_state": {"method": "r²SCAN", "program": "dft", "energy_above_hull_meV_per_atom": 0, "magnetic_order": "none"}, "notes_on_the_results": {"notes": ["Holes, whose edge lies at a point near k = (0, 0, 0.33): 8.70 mₑ along b, 14.4 along c and 52 along a, with a harmonic mean of 14.7. Their density-of-states mass, with all bands and valleys, is 18.2 mₑ. At the edge's own wavevector, the next band lies 0.01 eV lower. Among the states within 0.1 eV of the edge, that vertical distance falls to zero."], "on_the_method": {"known_error": "We have no test on bands as narrow as its electrons' and holes', whose masses depend strongly on the functional, and whose real carriers often hop as small polarons."}}, "run_times": {"this_property": ["r²SCAN single point with band energies, 5 runs (24 atoms, 24 k-points): from 9 s (bands at 30 k-points) to 51 s (bands at 320 k-points) on 16 vCPUs (AMD EPYC), summing to 2.1 min.", "r²SCAN single point with band energies (24 atoms, 24 k-points, bands at 1 k-point): 22 s on 4 vCPUs (AMD EPYC).", "BoltzTraP2, band interpolation and Boltzmann transport (24 atoms, 20 bands, 244 irreducible k-points): 10 s on 4 vCPUs (AMD EPYC).", "Together these used 36 vCPU-minutes."]}}